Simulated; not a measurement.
{"material": "amorphous Al₂Si₂O₇ on Si", "family": "amorphous insulators on silicon, germanium and other cubic channels", "design": {"channel": "Si", "host": "Si", "guest": "Al", "share": 0.5, "nitrogen": 0}, "what": "one periodic stack of amorphous Al₂Si₂O₇ and Si(001), with two interfaces", "formula": "Al24O100Si112", "method": "A stack is periodic, with two abrupt interfaces on Si(001), and has no native oxide, interlayer, hydrogen or fixed charge. The insulator has just enough extra anions to take the electrons of the faces' cut bonds. The insulator was melted and quenched between the faces by the learned potential PET-MAD, with every mass set to 25 u, under restraints that keep the channel whole, its back bonds free of anions, the anions apart and the film unpolarised. Then r²SCAN relaxed it for up to about eight steps at one k-point, with the channel's inner planes held, and lined up the two sides by the potentials at their atoms. The insulator's edges are medians over 6 cells of the glass alone, which PET-MAD quenched and r²SCAN relaxed. They are from PBE0 with 1/ε∞ of exact exchange, in one snapshot of PET-MAD's zero-point and 300 K vibrations. The channel's edges are HSE06's at r²SCAN's lattice, with the valence edge raised as spin–orbit coupling raises r²SCAN's. The code is our DFT code, but for the channel's lattice and spin–orbit shift and the glass's ε∞, which are VASP's.", "check_against_measurements": {"summary": "This method failed its check, against internal photoemission from one group on 12 channels and photoemission from seven groups on silicon. Between channels, a change in the insulator's conduction edge over the channel's valence edge was 0.68 eV off (root mean square), where 0.5 was allowed and predicting no change gives 0.70. A change of insulator was 0.69 eV off for electrons, against 0.64, and 0.87 for holes, against 0.92. Without silica, both were about twice as far off as predicting no change. Against internal photoemission, the conduction edges of insulators other than silica lay 0.5 eV too low on silicon, on average, and 0.5 eV too high on germanium. Barriers for holes were 0.7 eV too high on average, and Al₂O₃'s and HfO₂'s on silicon 0.9 to 2.3 eV too high. Nine of the alloy channels weren't compared, SiGe among them. The channel's gap, which the barrier for electrons subtracts, is unchecked, as are the density, the permittivity and the bonds.", "properties": {}}, "caveats": ["The potential feels no long-range field, and it sets where the ions near the interface end up, and so the interface's dipole. Melting eight pairs again in r²SCAN moved their mean barriers by up to 0.7 eV, and the standard errors leave that out.", "A stack has a gap if r²SCAN gives it over 0.3 eV at its one k-point. The others are averaged in, and the mean is unsound if they are the majority.", "By our own rule, a cell is partly crystallised if its cations' strongest Bragg peak is over half a perfect crystal's. Glassy ones have 0.15 to 0.4 of it, and some lie between.", "The hybrid's gaps of these glasses can miss those of real films by about 2 eV either way. Silica's is 9.9 eV against a measured 8.9 (Afanas'ev and Stesmans, 2000)."], "against_photoemission": "This very pair wasn't compared. In the check's Al₂O₃ on Si, the insulator's conduction edge over the channel's valence edge is 1.37 eV below the median of 4 series of measurements (whose values span 0.6 eV), and the barrier for holes is 1.87 eV above the median of 6 series of measurements (whose values span 1.0 eV). In the check's Al₂Hf₂O₇ on Si, the insulator's conduction edge over the channel's valence edge is 0.76 eV below one group's measured value, and the barrier for holes is 1.77 eV above one group's measured value. In the check's AlLaO₃ on Si, the insulator's conduction edge over the channel's valence edge is within 0.1 eV of one group's measured value, and the barrier for holes is 0.36 eV above what follows from that group's gap of the insulator. In the check's Si₀.₆Hf₀.₄O₂ on Si, the insulator's conduction edge over the channel's valence edge is 0.28 eV above one group's measured value, and the barrier for holes is 1.22 eV above one group's measured value. In the check's SiO₂ on Si, the insulator's conduction edge over the channel's valence edge is 0.11 eV below the median of 3 series of measurements (whose values span 0.2 eV), and the barrier for holes is 1.13 eV above the median of 5 series of measurements (whose values span 0.5 eV). This design may miss by another amount.", "this_stack": {"electron_barrier_ev": 1.935, "hole_barrier_ev": 5.503, "r2scan_gap_at_one_k_point_ev": 1.131}, "mean_of_all_stacks": {"electron_barrier_ev": 2.239, "hole_barrier_ev": 5.199, "percent_with_a_gap": 80.0}, "partly_crystallised": false, "strongest_bragg_peak_of_the_cations": 0.232, "mean_atom_of_the_channel_faces": {"bonds_to_insulator_anions": 2.0, "bonds_to_insulator_cations": 0.0, "bonds_along_the_face": 0.0, "share_with_under_four_bonds": 0.0}, "largest_force_left_ev_angstrom": 0.026, "quench_ps": 13.8, "structure_from_learned_potential": {"lattice_angstrom": [[10.88, 0.0, 0.0], [0.0, 10.88, 0.0], [0.0, 0.0, 33.449]], "sites_fractional": [["Si", 0.0131, 0.0347, 0.3997], ["Si", 0.2367, 0.2224, 0.4053], ["Si", 0.0075, 0.5251, 0.4139], ["Si", 0.2135, 0.7338, 0.4099], ["Si", 0.5191, 0.0349, 0.4053], ["Si", 0.7389, 0.2282, 0.4055], ["Si", 0.5402, 0.5355, 0.411], ["Si", 0.7534, 0.7382, 0.4107], ["Si", 0.126, 0.3826, 0.3725], ["Si", 0.3769, 0.1273, 0.3618], ["Si", 0.1196, 0.8753, 0.3656], ["Si", 0.3761, 0.6311, 0.3729], ["Si", 0.6306, 0.3822, 0.3688], ["Si", 0.8731, 0.1348, 0.3601], ["Si", 0.6303, 0.8779, 0.3712], ["Si", 0.8797, 0.6264, 0.3666], ["Si", 0.0069, 0.2618, 0.3255], ["Si", 0.2501, 0.9966, 0.3247], ["Si", 0.9987, 0.7511, 0.3247], ["Si", 0.2542, 0.5023, 0.3291], ["Si", 0.5043, 0.2588, 0.3254], ["Si", 0.7487, 0.9976, 0.3253], ["Si", 0.5005, 0.7537, 0.3288], ["Si", 0.7534, 0.5015, 0.326], ["Si", 0.125, 0.125, 0.2846], ["Si", 0.375, 0.375, 0.2846], ["Si", 0.125, 0.625, 0.2846], ["Si", 0.375, 0.875, 0.2846], ["Si", 0.625, 0.125, 0.2846], ["Si", 0.875, 0.375, 0.2846], ["Si", 0.625, 0.625, 0.2846], ["Si", 0.875, 0.875, 0.2846], ["Si", 0.0, 0.0, 0.2439], ["Si", 0.25, 0.25, 0.2439], ["Si", 0.0, 0.5, 0.2439], ["Si", 0.25, 0.75, 0.2439], ["Si", 0.5, 0.0, 0.2439], ["Si", 0.75, 0.25, 0.2439], ["Si", 0.5, 0.5, 0.2439], ["Si", 0.75, 0.75, 0.2439], ["Si", 0.125, 0.375, 0.2033], ["Si", 0.375, 0.125, 0.2033], ["Si", 0.125, 0.875, 0.2033], ["Si", 0.375, 0.625, 0.2033], ["Si", 0.625, 0.375, 0.2033], ["Si", 0.875, 0.125, 0.2033], ["Si", 0.625, 0.875, 0.2033], ["Si", 0.875, 0.625, 0.2033], ["Si", 0.0, 0.25, 0.1626], ["Si", 0.25, 0.0, 0.1626], ["Si", 0.0, 0.75, 0.1626], ["Si", 0.25, 0.5, 0.1626], ["Si", 0.5, 0.25, 0.1626], ["Si", 0.75, 0.0, 0.1626], ["Si", 0.5, 0.75, 0.1626], ["Si", 0.75, 0.5, 0.1626], ["Si", 0.125, 0.125, 0.122], ["Si", 0.375, 0.375, 0.122], ["Si", 0.125, 0.625, 0.122], ["Si", 0.375, 0.875, 0.122], ["Si", 0.625, 0.125, 0.122], ["Si", 0.875, 0.375, 0.122], ["Si", 0.625, 0.625, 0.122], ["Si", 0.875, 0.875, 0.122], ["Si", 0.009, 0.9928, 0.0841], ["Si", 0.2447, 0.2552, 0.0795], ["Si", 0.9911, 0.5058, 0.0788], ["Si", 0.248, 0.749, 0.0797], ["Si", 0.4986, 0.997, 0.0822], ["Si", 0.7527, 0.2523, 0.084], ["Si", 0.4992, 0.4974, 0.0816], ["Si", 0.7471, 0.7479, 0.0821], ["Si", 0.0993, 0.3691, 0.0374], ["Si", 0.3813, 0.127, 0.0422], ["Si", 0.125, 0.878, 0.0381], ["Si", 0.3695, 0.6161, 0.0406], ["Si", 0.6309, 0.3731, 0.0428], ["Si", 0.8783, 0.1185, 0.0495], ["Si", 0.6123, 0.8592, 0.0421], ["Si", 0.8625, 0.6338, 0.0363], ["Si", 0.9999, 0.1997, 0.9985], ["Si", 0.24, 0.0267, 0.0011], ["Si", 0.9546, 0.8031, 0.9999], ["Si", 0.239, 0.488, 0.0023], ["Si", 0.5505, 0.2091, 0.0063], ["Si", 0.7463, 0.9972, 0.014], ["Si", 0.5058, 0.7209, 0.9976], ["Si", 0.7161, 0.5151, 0.9978], ["O", 0.3733, 0.3319, 0.7387], ["O", 0.7483, 0.6363, 0.7236], ["O", 0.8291, 0.9438, 0.5985], ["O", 0.4447, 0.7797, 0.9589], ["O", 0.1224, 0.1276, 0.4141], ["O", 0.4401, 0.4542, 0.923], ["O", 0.7527, 0.4427, 0.9564], ["O", 0.9251, 0.1703, 0.9577], ["O", 0.0363, 0.4895, 0.8441], ["O", 0.806, 0.3013, 0.6096], ["O", 0.5216, 0.2655, 0.9628], ["Si", 0.0503, 0.3908, 0.5458], ["Si", 0.7046, 0.1485, 0.6927], ["O", 0.3758, 0.7448, 0.7927], ["O", 0.0059, 0.3487, 0.6662], ["Si", 0.301, 0.7288, 0.5486], ["O", 0.1995, 0.7627, 0.6816], ["Al", 0.2485, 0.4164, 0.728], ["O", 0.8031, 0.7851, 0.8385], ["Si", 0.8086, 0.7975, 0.6007], ["O", 0.729, 0.0312, 0.9181], ["O", 0.8767, 0.3622, 0.888], ["O", 0.1026, 0.2676, 0.8714], ["Si", 0.1216, 0.9186, 0.8822], ["O", 0.0934, 0.5693, 0.6257], ["Si", 0.9886, 0.3491, 0.8566], ["O", 0.9312, 0.0, 0.4386], ["Al", 0.9049, 0.0024, 0.7368], ["Si", 0.365, 0.1152, 0.4737], ["O", 0.006, 0.7473, 0.9581], ["O", 0.1402, 0.1298, 0.8086], ["O", 0.5048, 0.4747, 0.4547], ["Al", 0.5232, 0.3084, 0.7481], ["Al", 0.6813, 0.5779, 0.6395], ["O", 0.613, 0.6195, 0.9867], ["O", 0.6645, 0.3586, 0.505], ["O", 0.9544, 0.3187, 0.8097], ["O", 0.3358, 0.2339, 0.8406], ["O", 0.3178, 0.3757, 0.9829], ["O", 0.5765, 0.5392, 0.676], ["Si", 0.8349, 0.4777, 0.9174], ["Al", 0.4842, 0.4294, 0.5852], ["O", 0.6013, 0.2055, 0.7203], ["O", 0.6597, 0.1269, 0.6477], ["O", 0.0533, 0.867, 0.488], ["O", 0.1742, 0.37, 0.5198], ["O", 0.5179, 0.6812, 0.7381], ["Si", 0.6162, 0.0514, 0.8869], ["O", 0.0484, 0.8608, 0.8421], ["O", 0.8363, 0.7843, 0.4494], ["O", 0.1144, 0.6285, 0.4253], ["Si", 0.0595, 0.6472, 0.5841], ["O", 0.856, 0.9231, 0.9822], ["O", 0.8304, 0.9471, 0.5079], ["O", 0.8211, 0.4951, 0.6583], ["Si", 0.2039, 0.1782, 0.8486], ["Al", 0.737, 0.6354, 0.8441], ["O", 0.7006, 0.7972, 0.5634], ["O", 0.7688, 0.0327, 0.7136], ["Si", 0.5649, 0.4736, 0.4987], ["Al", 0.6842, 0.1974, 0.603], ["O", 0.185, 0.6588, 0.8213], ["O", 0.239, 0.0406, 0.4846], ["Al", 0.1767, 0.4208, 0.6238], ["O", 0.1538, 0.7873, 0.7587], ["Si", 0.2014, 0.8957, 0.4856], ["Si", 0.1562, 0.5746, 0.8579], ["O", 0.5602, 0.1881, 0.8818], ["O", 0.598, 0.4619, 0.7511], ["Si", 0.8649, 0.3493, 0.6496], ["Si", 0.246, 0.6846, 0.7781], ["Al", 0.7566, 0.9669, 0.5519], ["O", 0.2744, 0.4948, 0.87], ["O", 0.3171, 0.2329, 0.447], ["O", 0.3008, 0.9956, 0.9588], ["O", 0.9117, 0.4496, 0.7411], ["O", 0.4772, 0.9711, 0.8995], ["Al", 0.8787, 0.5691, 0.7056], ["Al", 0.0587, 0.2248, 0.7792], ["Si", 0.4175, 0.5274, 0.8817], ["Al", 0.9673, 0.3047, 0.7164], ["O", 0.1795, 0.5788, 0.9679], ["O", 0.4555, 0.427, 0.5307], ["Al", 0.7224, 0.9096, 0.8109], ["Si", 0.0936, 0.7915, 0.7141], ["O", 0.7719, 0.4975, 0.8164], ["Si", 0.5205, 0.7362, 0.7827], ["Al", 0.2932, 0.459, 0.5354], ["O", 0.5058, 0.4469, 0.8506], ["Al", 0.8824, 0.0299, 0.9347], ["O", 0.1159, 0.3278, 0.7429], ["O", 0.2416, 0.843, 0.8974], ["O", 0.6519, 0.1013, 0.9961], ["O", 0.3201, 0.4396, 0.5924], ["Si", 0.3992, 0.329, 0.9452], ["O", 0.9289, 0.4797, 0.4523], ["Al", 0.6103, 0.4632, 0.8051], ["O", 0.4459, 0.0161, 0.4475], ["Si", 0.0653, 0.6225, 0.9408], ["O", 0.2135, 0.0519, 0.8769], ["Si", 0.611, 0.5809, 0.7204], ["O", 0.8075, 0.2603, 0.4464], ["O", 0.1293, 0.1258, 0.995], ["O", 0.6818, 0.1131, 0.5556], ["O", 0.2237, 0.4638, 0.6757], ["Al", 0.5823, 0.2281, 0.5312], ["O", 0.2457, 0.5643, 0.7503], ["O", 0.2894, 0.609, 0.521], ["O", 0.9616, 0.1564, 0.7441], ["O", 0.5597, 0.2871, 0.5829], ["O", 0.9285, 0.3392, 0.5246], ["O", 0.1841, 0.7258, 0.5799], ["O", 0.8761, 0.9171, 0.7855], ["O", 0.4541, 0.1663, 0.5086], ["O", 0.5682, 0.3, 0.8], ["Si", 0.9125, 0.8959, 0.4722], ["Al", 0.919, 0.498, 0.7928], ["Si", 0.9404, 0.8014, 0.8138], ["O", 0.2549, 0.8177, 0.4478], ["O", 0.9373, 0.7276, 0.5906], ["O", 0.0041, 0.9053, 0.7123], ["O", 0.1048, 0.6501, 0.8955], ["O", 0.6469, 0.6367, 0.4236], ["O", 0.3298, 0.2242, 0.9207], ["O", 0.0101, 0.9642, 0.9103], ["O", 0.5942, 0.5498, 0.5949], ["O", 0.7691, 0.5848, 0.8921], ["Al", 0.4887, 0.2752, 0.8451], ["O", 0.6706, 0.0125, 0.8443], ["Al", 0.5834, 0.682, 0.5583], ["O", 0.5943, 0.6374, 0.8139], ["O", 0.4404, 0.6723, 0.8846], ["Al", 0.1539, 0.6126, 0.6726], ["O", 0.2765, 0.8531, 0.5243], ["O", 0.082, 0.3418, 0.5908], ["Al", 0.8515, 0.3669, 0.4808], ["O", 0.7436, 0.7236, 0.6363], ["O", 0.6136, 0.6026, 0.5142], ["O", 0.6283, 0.1323, 0.4168], ["O", 0.5976, 0.8588, 0.7856], ["Al", 0.3983, 0.8092, 0.91], ["O", 0.8152, 0.2648, 0.689], ["O", 0.0348, 0.543, 0.5512], ["O", 0.9639, 0.5157, 0.9391], ["O", 0.4362, 0.7331, 0.5683], ["O", 0.0174, 0.6538, 0.7031], ["Al", 0.3428, 0.0663, 0.9145], ["O", 0.9486, 0.6648, 0.7948]]}, "structure_after_r2scan": {"lattice_angstrom": [[10.88, 0.0, 0.0], [0.0, 10.88, 0.0], [0.0, 0.0, 33.449]], "sites_fractional": [["Si", 0.0124, 0.0326, 0.3986], ["Si", 0.2377, 0.2186, 0.4039], ["Si", 0.0221, 0.5232, 0.4078], ["Si", 0.2208, 0.7352, 0.4059], ["Si", 0.5206, 0.033, 0.4046], ["Si", 0.7369, 0.2282, 0.403], ["Si", 0.5388, 0.5312, 0.4101], ["Si", 0.7517, 0.7329, 0.4086], ["Si", 0.1336, 0.379, 0.3695], ["Si", 0.3783, 0.1241, 0.3612], ["Si", 0.1203, 0.8759, 0.3645], ["Si", 0.3805, 0.6301, 0.3713], ["Si", 0.6286, 0.3813, 0.3678], ["Si", 0.8731, 0.133, 0.3592], ["Si", 0.631, 0.8761, 0.3708], ["Si", 0.8802, 0.6234, 0.3655], ["Si", 0.0072, 0.2601, 0.3247], ["Si", 0.25, 0.9969, 0.3239], ["Si", 0.9984, 0.7506, 0.3241], ["Si", 0.257, 0.5032, 0.3275], ["Si", 0.5034, 0.2572, 0.3248], ["Si", 0.748, 0.9965, 0.3248], ["Si", 0.5027, 0.7537, 0.3278], ["Si", 0.7525, 0.5003, 0.3252], ["Si", 0.125, 0.125, 0.2846], ["Si", 0.375, 0.375, 0.2846], ["Si", 0.125, 0.625, 0.2846], ["Si", 0.375, 0.875, 0.2846], ["Si", 0.625, 0.125, 0.2846], ["Si", 0.875, 0.375, 0.2846], ["Si", 0.625, 0.625, 0.2846], ["Si", 0.875, 0.875, 0.2846], ["Si", 0.0, 0.0, 0.2439], ["Si", 0.25, 0.25, 0.2439], ["Si", 0.0, 0.5, 0.2439], ["Si", 0.25, 0.75, 0.2439], ["Si", 0.5, 0.0, 0.2439], ["Si", 0.75, 0.25, 0.2439], ["Si", 0.5, 0.5, 0.2439], ["Si", 0.75, 0.75, 0.2439], ["Si", 0.125, 0.375, 0.2033], ["Si", 0.375, 0.125, 0.2033], ["Si", 0.125, 0.875, 0.2033], ["Si", 0.375, 0.625, 0.2033], ["Si", 0.625, 0.375, 0.2033], ["Si", 0.875, 0.125, 0.2033], ["Si", 0.625, 0.875, 0.2033], ["Si", 0.875, 0.625, 0.2033], ["Si", 0.0, 0.25, 0.1626], ["Si", 0.25, 0.0, 0.1626], ["Si", 0.0, 0.75, 0.1626], ["Si", 0.25, 0.5, 0.1626], ["Si", 0.5, 0.25, 0.1626], ["Si", 0.75, 0.0, 0.1626], ["Si", 0.5, 0.75, 0.1626], ["Si", 0.75, 0.5, 0.1626], ["Si", 0.125, 0.125, 0.122], ["Si", 0.375, 0.375, 0.122], ["Si", 0.125, 0.625, 0.122], ["Si", 0.375, 0.875, 0.122], ["Si", 0.625, 0.125, 0.122], ["Si", 0.875, 0.375, 0.122], ["Si", 0.625, 0.625, 0.122], ["Si", 0.875, 0.875, 0.122], ["Si", 0.0082, 0.9937, 0.0838], ["Si", 0.2458, 0.2543, 0.0793], ["Si", 0.9923, 0.5052, 0.0784], ["Si", 0.2481, 0.7484, 0.0793], ["Si", 0.4989, 0.9964, 0.0815], ["Si", 0.7535, 0.2521, 0.0836], ["Si", 0.4998, 0.4969, 0.0811], ["Si", 0.747, 0.7476, 0.0815], ["Si", 0.1002, 0.3677, 0.0367], ["Si", 0.3819, 0.1268, 0.0411], ["Si", 0.1248, 0.8791, 0.0376], ["Si", 0.3697, 0.6155, 0.0396], ["Si", 0.6324, 0.3723, 0.0417], ["Si", 0.8787, 0.1188, 0.0484], ["Si", 0.6121, 0.8579, 0.041], ["Si", 0.8635, 0.6337, 0.0352], ["Si", 0.001, 0.1982, 0.9973], ["Si", 0.2392, 0.0267, 0.0003], ["Si", 0.9567, 0.8028, 0.9987], ["Si", 0.2397, 0.4867, 0.0016], ["Si", 0.5526, 0.2081, 0.005], ["Si", 0.7464, 0.9964, 0.0132], ["Si", 0.5072, 0.7185, 0.9966], ["Si", 0.7171, 0.5154, 0.9965], ["O", 0.3784, 0.3352, 0.7357], ["O", 0.7499, 0.6331, 0.7201], ["O", 0.8252, 0.9315, 0.5959], ["O", 0.4472, 0.7762, 0.9572], ["O", 0.1189, 0.1294, 0.4127], ["O", 0.4416, 0.4512, 0.9202], ["O", 0.7548, 0.4446, 0.9544], ["O", 0.925, 0.1697, 0.9563], ["O", 0.043, 0.4937, 0.8419], ["O", 0.8042, 0.2938, 0.6078], ["O", 0.5226, 0.2649, 0.9613], ["Si", 0.0492, 0.3779, 0.545], ["Si", 0.7081, 0.1459, 0.6916], ["O", 0.3812, 0.7492, 0.7886], ["O", 0.0102, 0.3427, 0.6635], ["Si", 0.2961, 0.7183, 0.5455], ["O", 0.2001, 0.7625, 0.6779], ["Al", 0.2518, 0.4188, 0.7265], ["O", 0.8048, 0.7839, 0.8355], ["Si", 0.8045, 0.7856, 0.5971], ["O", 0.734, 0.0268, 0.9142], ["O", 0.8807, 0.3659, 0.8854], ["O", 0.1079, 0.2715, 0.8693], ["Si", 0.1245, 0.9201, 0.8809], ["O", 0.0886, 0.563, 0.6239], ["Si", 0.9943, 0.3539, 0.8548], ["O", 0.9314, 0.9974, 0.4378], ["Al", 0.9105, 0.0028, 0.7356], ["Si", 0.3585, 0.1069, 0.4729], ["O", 0.0084, 0.7494, 0.9562], ["O", 0.1445, 0.1316, 0.8072], ["O", 0.5, 0.4677, 0.4531], ["Al", 0.5265, 0.3067, 0.7466], ["Al", 0.6808, 0.5665, 0.6365], ["O", 0.6123, 0.6164, 0.9839], ["O", 0.639, 0.3315, 0.5041], ["O", 0.9608, 0.3236, 0.8075], ["O", 0.3404, 0.2346, 0.8379], ["O", 0.3158, 0.376, 0.9799], ["O", 0.5804, 0.5266, 0.6741], ["Si", 0.8375, 0.4795, 0.9158], ["Al", 0.4762, 0.4185, 0.5845], ["O", 0.6036, 0.2044, 0.7183], ["O", 0.6645, 0.1201, 0.6468], ["O", 0.0518, 0.8546, 0.4848], ["O", 0.173, 0.3553, 0.5194], ["O", 0.5183, 0.6736, 0.7345], ["Si", 0.6172, 0.0473, 0.8848], ["O", 0.0503, 0.8628, 0.8404], ["O", 0.8345, 0.78, 0.4472], ["O", 0.1225, 0.6295, 0.42], ["Si", 0.0562, 0.6373, 0.5815], ["O", 0.8574, 0.9223, 0.9807], ["O", 0.8303, 0.9393, 0.5065], ["O", 0.8252, 0.4889, 0.6556], ["Si", 0.2088, 0.1797, 0.8474], ["Al", 0.7387, 0.6349, 0.8418], ["O", 0.6962, 0.7848, 0.5603], ["O", 0.7729, 0.032, 0.7132], ["Si", 0.5578, 0.4548, 0.4976], ["Al", 0.6811, 0.1895, 0.6015], ["O", 0.1901, 0.6669, 0.82], ["O", 0.2317, 0.0315, 0.4814], ["Al", 0.1661, 0.411, 0.6243], ["O", 0.1593, 0.7884, 0.7553], ["Si", 0.199, 0.8862, 0.483], ["Si", 0.1622, 0.5792, 0.8562], ["O", 0.568, 0.1862, 0.8789], ["O", 0.6043, 0.4579, 0.7493], ["Si", 0.8674, 0.3427, 0.6471], ["Si", 0.2499, 0.6876, 0.7764], ["Al", 0.752, 0.9568, 0.5498], ["O", 0.2806, 0.4965, 0.8657], ["O", 0.3151, 0.2268, 0.4463], ["O", 0.3002, 0.9925, 0.9578], ["O", 0.9169, 0.4503, 0.7382], ["O", 0.4784, 0.9709, 0.8985], ["Al", 0.8809, 0.5673, 0.7024], ["Al", 0.0639, 0.2266, 0.7777], ["Si", 0.4224, 0.5277, 0.8796], ["Al", 0.9721, 0.3038, 0.7146], ["O", 0.1815, 0.5782, 0.9668], ["O", 0.4454, 0.4232, 0.5309], ["Al", 0.7239, 0.907, 0.8077], ["Si", 0.0965, 0.792, 0.7113], ["O", 0.7758, 0.4987, 0.8135], ["Si", 0.5255, 0.7341, 0.7785], ["Al", 0.286, 0.4515, 0.535], ["O", 0.5119, 0.4472, 0.8484], ["Al", 0.8842, 0.0283, 0.934], ["O", 0.1207, 0.3273, 0.7407], ["O", 0.246, 0.8447, 0.8948], ["O", 0.6532, 0.0995, 0.9934], ["O", 0.311, 0.4308, 0.5924], ["Si", 0.4005, 0.3278, 0.9437], ["O", 0.9606, 0.4719, 0.4486], ["Al", 0.615, 0.4608, 0.8032], ["O", 0.4459, 0.0134, 0.4465], ["Si", 0.0686, 0.624, 0.9398], ["O", 0.2159, 0.0534, 0.8754], ["Si", 0.6141, 0.5742, 0.7179], ["O", 0.8087, 0.265, 0.4432], ["O", 0.1314, 0.1271, 0.991], ["O", 0.6737, 0.1002, 0.5553], ["O", 0.2216, 0.4646, 0.6746], ["Al", 0.5685, 0.2112, 0.5314], ["O", 0.2484, 0.5642, 0.7502], ["O", 0.2764, 0.5992, 0.5183], ["O", 0.9674, 0.1568, 0.7426], ["O", 0.5519, 0.2755, 0.5831], ["O", 0.9309, 0.3263, 0.5216], ["O", 0.18, 0.7172, 0.5774], ["O", 0.8805, 0.9178, 0.7837], ["O", 0.4376, 0.1499, 0.5109], ["O", 0.5712, 0.298, 0.7983], ["Si", 0.9115, 0.8895, 0.4702], ["Al", 0.9232, 0.4998, 0.7903], ["Si", 0.9435, 0.802, 0.8123], ["O", 0.2596, 0.8127, 0.4455], ["O", 0.933, 0.7166, 0.5862], ["O", 0.0084, 0.9072, 0.7097], ["O", 0.1123, 0.651, 0.8945], ["O", 0.6458, 0.6323, 0.4225], ["O", 0.3337, 0.2227, 0.918], ["O", 0.0124, 0.9654, 0.9086], ["O", 0.5895, 0.5379, 0.5933], ["O", 0.772, 0.585, 0.8895], ["Al", 0.4931, 0.2745, 0.8438], ["O", 0.6604, 0.001, 0.8415], ["Al", 0.5807, 0.666, 0.5551], ["O", 0.5974, 0.6368, 0.8104], ["O", 0.4446, 0.6729, 0.8823], ["Al", 0.1544, 0.6129, 0.6692], ["O", 0.2736, 0.8443, 0.5219], ["O", 0.0741, 0.3314, 0.5903], ["Al", 0.8904, 0.3556, 0.4735], ["O", 0.7425, 0.7119, 0.6332], ["O", 0.6155, 0.5816, 0.5127], ["O", 0.6291, 0.1312, 0.4161], ["O", 0.6077, 0.8541, 0.7785], ["Al", 0.401, 0.8082, 0.9089], ["O", 0.8196, 0.2616, 0.6873], ["O", 0.0332, 0.5302, 0.5494], ["O", 0.967, 0.518, 0.9364], ["O", 0.4328, 0.7175, 0.5642], ["O", 0.0181, 0.6553, 0.7], ["Al", 0.3433, 0.0641, 0.9143], ["O", 0.954, 0.6667, 0.7922]]}, "definitions": "The barrier for holes is the channel's valence edge less the insulator's, and that for electrons is the insulator's conduction edge less the channel's. By our own rule, the glass's valence edge passes over one filled level for every 20 anions, which in oxides usually puts it 0.2 to 0.7 eV under the highest, and with nitrogen can put it further. Its conduction edge passes over up to as many empty levels that are spread over fewer than ten atoms.", "run_times": ["r²SCAN and HSE06 on the channel's crystal in our DFT code (8 atoms): 26 s on 16 vCPUs (Intel Xeon).", "melt, quench and vibrations of the glass with PET-MAD, 6 runs (121 atoms): 1,973 to 2,787 s each on 4 vCPUs (AMD EPYC).", "r²SCAN relaxation of the glass in our DFT code, 6 runs (121 atoms): 88 to 274 s each on 16 vCPUs (AMD EPYC).", "levels of the glass in our DFT code, once with HSE06 and twice with dielectric-dependent PBE0, 6 runs (121 atoms): 221 to 248 s each on 16 vCPUs (AMD EPYC).", "melt and quench of the insulator on the channel with PET-MAD, 10 runs (236 atoms): 491 to 3,204 s each on 16 vCPUs (AMD EPYC, Intel Xeon).", "r²SCAN relaxation of the stack in our DFT code, 10 runs (236 atoms): 77 to 493 s each on 16 vCPUs (AMD EPYC, Intel Xeon)."]}